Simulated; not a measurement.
{"formula": "Y5O4(SeO3)2Cl3", "space_group": "C2/m", "property": "relaxed structure and formation energy", "method": {"name": "r²SCAN", "program": "dft", "known_error": "On oxides and halides in our tests, it missed measured formation enthalpies by 0.07 eV per atom and volumes by 1% on average. Its competing phases and elements may have used any of our builds. Put on one zero, their energies agreed within 0.13 meV per atom in nine of ten, but about one magnetic run in fifty ended in another state."}, "notes": ["A learned potential took the relaxation's first steps, and DFT finished it. No distortion of lower symmetry was looked for, except any that an order of spins or orbitals brings, so the crystal may be unstable against one.", "The hull is built from a list of measured and predicted phases of these elements, in the same method. Most of those were relaxed by a learned potential and then loosely by DFT, which in a few left the potential's cell as it was.", "In our tests the cohesive energies of 22 transition metals missed by 0.4 eV per atom on average, and a compound carries its elements' errors in proportion.", "A label such as Y1 counts that element's sites, in the structure's order.", "The formation energy is relative to hcp Y (ferromagnetic in r²SCAN, unlike the real metal; the moments lower that metal by about 40 meV per Y atom), trigonal Se, Cl₂ molecules and O₂ molecules.", "Our list of phases has no other structure of this formula, so none was compared.", "The gap in r²SCAN is typically 20 to 30% too narrow, by our tests."], "structure": {"cell": {"a": 12.089, "b": 5.452, "c": 9.798, "beta": 90.8}, "sites": [["Y", "2a", 0, 0, 0], ["Y", "4i", 0.2868, 0, 0.8971], ["Y", "4i", 0.4029, 0, 0.2341], ["Se", "4i", 0.0939, 0, 0.317], ["Cl", "2d", 0, 0.5, 0.5], ["Cl", "4i", 0.1637, 0, 0.6509], ["O", "4i", 0.2285, 0, 0.2885], ["O", "8j", 0.0584, 0.2376, 0.205], ["O", "8j", 0.1435, 0.2544, 0.9407]], "relaxed_in": "r²SCAN", "before_relaxation": {"source": "a guess, made by putting other elements into another crystal's structure, and relaxing or resizing it with learned potentials", "space_group": "C2/m", "cell": {"a": 12.109, "b": 5.449, "c": 9.824, "beta": 91.26}, "sites": [["Y", "2a", 0, 0, 0], ["Y", "4i", 0.286, 0, 0.8974], ["Y", "4i", 0.4045, 0, 0.2329], ["Se", "4i", 0.0958, 0, 0.3178], ["Cl", "2d", 0, 0.5, 0.5], ["Cl", "4i", 0.1597, 0, 0.6533], ["O", "4i", 0.2304, 0, 0.2895], ["O", "8j", 0.0597, 0.238, 0.2053], ["O", "8j", 0.1432, 0.2543, 0.9411]]}}, "values": {"formation_energy_eV_per_atom": -2.839, "energy_above_hull_meV_per_atom": 5, "cohesive_energy_eV_per_atom": 5.74, "band_gap_eV": 4.36, "gap_is_direct": false, "least_direct_gap_eV": 4.56, "density_g_per_cm3": 4.47, "volume_Å3_per_atom": 16.14, "magnetic_order": "none", "dimensions_of_bonding": 3, "is_polar": false, "nearest_neighbours_Å": {"Se–O": 1.66, "Y–O": 2.18, "Y–Cl": 2.82}, "neighbours": {"Y1": "8 O (4 at 2.30 and 4 at 2.48 Å) [YO₈ cube]", "Y2": "6 O (2 at 2.23, 2 at 2.27 and 2 at 2.57 Å) and 1 Cl at 2.82 Å [2 more O at 3.28 Å]", "Y3": "5 O (1 at 2.18, 2 at 2.24 and 2 at 2.38 Å) and 3 Cl (1 at 2.84 and 2 at 3.06 Å)", "Se": "3 O (1 at 1.66 and 2 at 1.75 Å) [SeO₃ trigonal pyramid]", "Cl1": "2 Y at 2.84 Å (180° apart)", "Cl2": "3 Y (1 at 2.82 and 2 at 3.06 Å)", "O1": "1 Se at 1.66 Å and 1 Y at 2.18 Å", "O2": "1 Se at 1.75 Å and 3 Y (1 at 2.38, 1 at 2.48 and 1 at 2.57 Å)", "O3": "4 Y at 2.23 to 2.30 Å"}, "shortest_distances_of_other_pairs_Å": {"Y–Y": 3.51}, "lowest_mixture_of_other_formulas": [{"formula": "Y3O2(SeO3)2Cl", "space_group": "Pnma", "share_of_atoms": 0.7, "formation_energy_eV_per_atom": -2.588, "structure_is_from": "the Materials Project"}, {"formula": "YOCl", "space_group": "R-3m", "share_of_atoms": 0.3, "formation_energy_eV_per_atom": -3.442, "structure_is_from": "the Materials Project"}], "energy_above_that_mixture_meV_per_atom": 5}, "notes_on_the_results": {"notes": ["Through its 8 O, Y1 shares edges with 10 Y and 2 Se. Through its 1 Cl and 6 O, Y2 shares edges with 9 Y, and corners with 2 Se. Through its 3 Cl and 5 O, Y3 shares edges with 6 Y, and corners with 3 Y and 3 Se. Through its 3 O, Se shares an edge with 1 Y, and corners with 5 Y.", "The relaxed crystal is itself among the listed phases, one built by analogy with a form of Tb₅Se₂Cl₃O₁₀.", "No moments survive from a start with parallel spins.", "The band gap is indirect, from Γ to a point near k = (0.04, 0.53, −0.49). The least direct gap lies at Γ. Here k is in the reciprocal axes of the conventional cell."]}, "run_times": {"relaxation_and_ground_state": ["The learned potential PET-MAD, first guess at the structure, which DFT may not use (20 atoms): 17 s on 4 vCPUs (AMD EPYC).", "r²SCAN single point (20 atoms, 30 k-points, spin-polarised): 16 s on 4 vCPUs (Intel Xeon).", "r²SCAN single point (20 atoms, 108 k-points): 10 s on 16 vCPUs (Intel Xeon).", "r²SCAN relaxation (20 atoms, 30 k-points, 7 steps): 14 s on 16 vCPUs (Intel Xeon).", "r²SCAN single point with band energies, 2 runs (20 atoms, 30 k-points): 8 s (bands at 30 k-points) and 20 s (bands at 74 k-points) on 16 vCPUs (Intel Xeon).", "r²SCAN single point with band energies (20 atoms, 30 k-points, bands at 15 k-points): 15 s on 4 vCPUs (Intel Xeon).", "Together these used 17 vCPU-minutes."]}}